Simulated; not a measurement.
{"formula": "TbBi2O4Br", "space_group": "P4/mmm", "property": "point defect", "of": {"defect": "Sn on Bi's site"}, "method": {"name": "r²SCAN supercell at one k-point, searched from several starting structures in PBEsol, relaxed in VASP, given its energies by single points in our DFT code, corrected for its size, and set against HSE06's band edges", "program": "VASP 6.6.1 for the supercells' structures, with our DFT code for their energies, our DFT code for the band edges and the permittivity, and pydefect 0.10.1 for the correction", "known_error": "Twenty donors' levels were 0.15 eV from measured ones on average, but the seven deeper than 0.1 eV were 0.4 off and the worst 1.4; formation energies were 0.5 eV off for Schottky and Frenkel pairs, nearly all in halides, and a like calculation of neutral oxygen vacancies was 0.8 eV off. All those tests but the oxygen vacancies' had VASP's energies for the supercells, and not our DFT code's. The cells weren't relaxed again in our DFT code, which would usually change the energies only slightly. A capture's relaxation and emission peak are more sensitive to that."}, "notes": ["Charges from +1 to −1 were calculated, in a supercell of 64 atoms whose images lie 11.0 Å apart. There, at one mean-value k-point, away from Γ, VASP relaxed eight defect structures with PBEsol, and then, with r²SCAN, the best at each charge that the defect held. A relaxation stops, often at its first step in the second functional, once it is predicted to gain under 4 meV more in the first or 8 meV in the second, and that gain is counted. One that runs out of steps may have up to 50 meV left. The size correction (after Kumagai and Oba) uses a static permittivity of 16 to 28 by axis.", "The competing phases have Tb only as trivalent, so a real phase with another valence could raise the defect's least cost.", "A real Tb ion may take a hole itself, and turn tetravalent, so a state or level that has holes on other atoms may not be real.", "Br₂ and O₂ are taken as no richer than at 1000 K and 1 bar, and all else is at 0 K.", "Only the nearest neighbours are listed, so longer bonds may be left out.", "The remaining notes are on the crystal's structure and ground state.", "Tb is calculated as trivalent, with its 4f electrons held in the core, so their moment and levels are left out. Its PAW file is pslibrary's, regenerated with an added f projector that was set by agreement with VASP.", "Tb's filled 4f level can really lie above the anions' bands, and narrow the gap greatly.", "The gap in r²SCAN is typically 20 to 30% too narrow, by our tests.", "With spin–orbit coupling a gap in r²SCAN is usually too narrow, so it needn't be nearer the real one than the gap without.", "The ground state's values with spin–orbit coupling are our DFT code's without it, plus the changes that VASP finds in r²SCAN, since our DFT code can't add it with our PAW files that hold 4f electrons in the core."], "caution": "The crystal's structure or ground state is in some doubt; see the notes after the results.", "values": {"host_band_gap_eV": 2.27, "stable_charges": [1, 0, -1], "transition_levels": [{"charges": "+1/0", "above_valence_band_eV": 1.2, "below_conduction_band_eV": 1.07}, {"charges": "0/-1", "above_valence_band_eV": 1.61, "below_conduction_band_eV": 0.67}], "formation_energy_with_fermi_level_at_valence_band_top_eV": {"+1": 0.04, "0": 1.24, "-1": 2.84}, "formation_energy_with_fermi_level_in_mid_gap_eV": 1.17, "growth_for_these_energies": {"favours_the_defect": "most", "chemical_potentials_from_elements_at_0_K_eV": {"Sn": -0.73, "Bi": 0.0}, "in_equilibrium_with": ["elemental Bi", "solid BiOBr from the Materials Project", "solid TbOBr (structure by analogy)", "solid Tb₂Sn₂O₇ from the Materials Project"]}, "unpaired_electrons": {"+1": 0, "0": 1, "-1": 0}, "capture_of_a_carrier": {"charge_before": -1, "captures": "hole", "zero_phonon_line_eV": 1.61, "relaxation_energy_eV": 0.81, "mean_phonon_energy_meV": 41, "huang_rhys_factor": 19.7, "classical_barrier_to_nonradiative_capture_eV": 0.2, "emission_peak_if_radiative_eV": 0.8, "emission_width_at_300_K_eV": 0.53}}, "structure": {"cell": {"a": 3.886, "c": 9.265}, "sites": [["Tb", "1a", 0, 0, 0], ["Bi", "2h", 0.5, 0.5, 0.2683], ["O", "4i", 0, 0.5, 0.1497], ["Br", "1b", 0, 0, 0.5]], "relaxed_in": "r²SCAN", "starting_structure": "a measured one from the Crystallography Open Database"}, "ground_state": {"method": "r²SCAN", "program": "our DFT code", "energy_above_hull_meV_per_atom": 0, "magnetic_order_without_4f_moments": "none"}, "notes_on_the_results": {"notes": ["Aligned by the mean electrostatic potential, HSE06's valence-band top lies 0.41 eV below r²SCAN's, and its conduction-band bottom 0.13 eV above r²SCAN's, whose gap is 1.74 eV with the supercell's settings. These values leave out spin–orbit coupling, which narrows the ground state's gap by 0.18 eV. The 4f electrons of Tb are held in the core, so any band edge, level or trapping that they would bring is left out. Unless it is said below, a deep level stays put while those edges move, so its depth changes by that edge's shift.", "The formation energies and levels are from single points in our DFT code with r²SCAN, at the same k-point, on the structures that VASP relaxed: the perfect cell's and the defect's at charges of +1, 0 and −1. The elements' energies are our DFT code's too, as the chemical potentials are. The structures, the spins, the orbitals that decide which states count and the relaxation that follows a capture are VASP's. So are r²SCAN's own gap and band edges above. Our DFT code holds the 4f electrons of Tb in the core too, with an f projector that was set by agreement with VASP.", "At a charge of −1, it has 4 O at 2.26 Å, where Bi had 4 O at 2.23 Å. At a charge of 0, with one unpaired electron and 45% of the atoms' spin on one Sn, it has 4 O at 2.13 Å, where Bi had 4 O at 2.23 Å. At a charge of +1, it has 4 O at 2.03 Å, where Bi had 4 O at 2.23 Å, and lies 0.4 Å off the site.", "At a charge of −1 the defect can capture a hole from the valence-band top, which frees 1.61 eV. The atoms then move, by 3.0 amu^½ Å in mass-weighted distance, and give 0.81 eV to phonons, so the emission peaks at 0.80 eV. Of that relaxation, 0.27 eV is the correction for the cell's size, mostly for the ions' polarisation beyond it. The motion and its forces are only those within the cell. By the forces that set off that motion, the phonons' mean energy is 41 meV, and so the Huang–Rhys factor is 20. That makes the band 0.43 eV wide at half its height in the cold, and 0.53 eV at 300 K. The two states' parabolas cross 0.20 eV up, which is the classical barrier to capture without light. Any error in HSE06's gap passes into these energies. Stiff modes rule the phonons' mean energy, so the Huang–Rhys factor is a lower bound. In our tests in GaN, this method's emission peaks were 0.15 to 0.9 eV too low.", "The remaining notes are on the crystal's structure and ground state.", "The ground state's band edges weren't searched for again with spin–orbit coupling, so its gap with that may be too wide."]}, "run_times": {"this_property": ["Our DFT code, r²SCAN single point, 2 runs (8 atoms): 11 s (72 k-points) and 13 s (256 k-points) on 4 vCPUs (Intel Xeon).", "Our DFT code, HSE06 single point with band energies (8 atoms, 72 k-points, bands at 2 k-points): 33 s on 16 vCPUs (Intel Xeon).", "Our DFT code, r²SCAN single point with band energies (8 atoms, 128 k-points, bands at 4 k-points): 14 s on 4 vCPUs (Intel Xeon).", "Our DFT code, r²SCAN DFPT Γ-point phonons, permittivity and Born charges with their ground state (8 atoms, 100 k-points, 400-point k-mesh for the field's response in a reduced basis, 1,176-point k-mesh for the sum of the electric susceptibility): 80 s on 16 vCPUs (AMD EPYC).", "pydefect, finite-size charge corrections, 8 runs: 1 to 2 s each on 4 vCPUs (AMD EPYC), summing to 13 s.", "Our DFT code, r²SCAN single point, 4 runs (64 atoms, 1 k-point): from 9 s (charged cell) to 14 s (spin-polarised) on 16 vCPUs (Intel Xeon), summing to 44 s.", "Its runs, timed or not, include those on the perfect crystal, and any on an element, but not those behind its hull of competing phases."]}}